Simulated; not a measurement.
{"material": "amorphous Hf₆₀Al₄₀ oxynitride with 41% N", "family": "amorphous high-κ oxides", "design": {"base": "Al", "second": "Hf", "second_percent": 60, "third": null, "third_percent": 0, "fourth": null, "fourth_percent": 0, "nitrogen": 41}, "nominal_atomic_percent": {"Al": 16.04, "Hf": 24.06, "N": 24.56, "O": 35.34}, "method": "One cell of this glass, which learned potentials quenched from the melt and DFT then relaxed. One cell's values scatter about the glass's. Springs kept the hot anions from pairing. So fast a quench leaves more disorder than a real glass has, and the composition may really crystallise or unmix. VASP then calculated the cells in r²SCAN+rVV10 at one k-point, without spin. A cell counts as relaxed if no force is over 0.15 eV/Å. A learned potential proposes how the ions follow a strain or a field, and directions in which it slides are pinned. That can leave one cell's modulus a fifth too high. The moduli are Voigt's averages, an upper bound. Neighbours are counted within 1.32 times the cation's usual distance to its three nearest anions, and their means are over the cations. The mean bond length averages each kind of bond's median. The formation energy is from the elements' crystals and molecules, whose runs had their own cutoff and k-meshes, with no correction. The electrons' responses are plain r²SCAN's. The spectrum is of independent electrons on a finer mesh, with the empty bands raised by HSE06's shift. Tauc's line is fitted where α is 30,000 to 200,000 per cm, and no gap is given where it ends well below the cells' lowest transitions. The index is at 633 nm, from ε∞ in a finite field, with that spectrum's dispersion.", "check_against_measurements": {"summary": "Against measurements on dense films and bulk glasses of oxides and oxynitrides, this method's mean error, and its root-mean-square error in a change, were: density 1% low and 5% (45 cases); Young's modulus 18% low and 21% (29 cases); index 1% high and 3% (34 cases); dielectric constant κ 3% low and 37% (76 cases); Tauc gap 13% low and 23% (31 cases, and 1 with no value). Over amorphous materials of all sorts, they were 1% high and 2% for 50 bond lengths, and 1% high and 13% for 53 coordination numbers. No formation energy or thermal conductivity was compared.", "properties": {"density": {"bar": "met", "least_change_taken_as_resolved": "12%"}, "Young's modulus": {"bar": "missed, with an error in a change of 21% (23% among films), against a bar of 11% and 64% for predicting no change", "least_change_taken_as_resolved": "26%"}, "refractive index": {"bar": "missed, with an error in a change of 4.1% among films, against a bar of 3.5% and 19% for predicting no change", "least_change_taken_as_resolved": "7%"}, "dielectric constant κ": {"bar": "missed, with an error in a change of 37% (45% among films), against a bar of 15% and 90% for predicting no change", "least_change_taken_as_resolved": "57%"}, "Tauc gap": {"bar": "missed, with an error in a change of 23%, against a bar of 9% and 39% for predicting no change", "least_change_taken_as_resolved": "26%"}, "mean bond length": {"bar": "missed, with an error in a change of 2.7% among films, against a bar of 2% and 22% for predicting no change", "least_change_taken_as_resolved": "4%"}, "mean coordination number": {"bar": "missed, with an error in a change of 13% (15% among films), against a bar of 10% and 69% for predicting no change", "least_change_taken_as_resolved": "17%"}}}, "atoms_in_the_cell": {"Al": 16, "Hf": 23, "N": 24, "O": 34}, "density_g_per_cm3": 7.528, "youngs_modulus_gpa": 139.66, "mean_coordination": 5.103, "mean_bond_length_angstrom": 2.017, "formation_energy_ev_per_atom": -2.627, "bulk_modulus_gpa": 114.857, "shear_modulus_gpa": 53.826, "failures": [], "structure_from_the_learned_potential": {"cubic_cell_side_angstrom": 10.631, "positions_angstrom": {"Al": [[1.239, 2.096, 4.272], [2.67, 6.403, 2.025], [0.693, 5.776, 9.867], [8.544, 7.275, 0.313], [1.117, 8.715, 8.884], [8.801, 9.008, 8.41], [2.581, 9.365, 1.303], [5.434, 7.723, 2.059], [5.083, 10.077, 10.489], [5.202, 9.094, 4.439], [2.884, 3.684, 9.837], [10.417, 3.162, 8.646], [8.92, 1.966, 2.186], [10.457, 10.043, 0.229], [9.78, 0.351, 4.361], [5.021, 5.036, 0.426]], "Hf": [[3.292, 6.396, 8.066], [9.326, 3.28, 5.692], [5.467, 1.829, 8.391], [0.918, 5.578, 4.961], [0.176, 0.096, 7.074], [6.279, 6.866, 8.528], [8.159, 0.957, 9.862], [2.038, 9.497, 4.237], [5.935, 2.246, 1.427], [6.977, 5.433, 5.878], [4.792, 2.723, 4.855], [7.192, 0.251, 6.347], [2.917, 1.841, 1.727], [9.425, 7.501, 6.038], [7.807, 9.81, 2.022], [2.416, 0.837, 9.069], [4.052, 9.363, 7.212], [7.911, 5.454, 2.85], [0.17, 4.411, 1.833], [8.046, 4.161, 10.529], [10.458, 7.841, 2.806], [3.986, 6.114, 5.146], [2.089, 3.355, 6.996]], "N": [[9.577, 8.627, 1.048], [4.397, 0.101, 8.847], [7.153, 0.321, 8.25], [9.561, 5.691, 10.491], [10.097, 5.819, 3.043], [9.806, 10.35, 9.11], [0.827, 0.309, 5.049], [7.266, 7.119, 1.729], [2.457, 5.324, 6.376], [0.805, 1.824, 7.808], [5.92, 1.896, 6.312], [1.23, 4.317, 8.886], [5.265, 5.875, 6.922], [1.941, 9.858, 7.645], [1.837, 8.037, 2.363], [6.669, 2.483, 10.039], [4.592, 7.975, 8.61], [3.529, 2.657, 8.352], [7.317, 1.203, 2.486], [2.281, 0.105, 2.586], [0.45, 7.822, 4.866], [8.888, 3.729, 1.756], [0.629, 3.51, 5.308], [1.612, 9.806, 10.411]], "O": [[9.743, 5.53, 5.938], [7.682, 6.727, 4.567], [1.519, 3.031, 2.682], [3.312, 7.735, 6.229], [8.779, 9.421, 6.601], [9.385, 2.669, 9.957], [4.686, 7.522, 3.799], [4.343, 8.884, 0.975], [1.613, 5.498, 0.844], [4.567, 2.192, 3.0], [9.437, 0.638, 1.065], [4.514, 0.911, 0.741], [5.945, 9.3, 6.027], [1.968, 2.179, 10.585], [2.539, 5.636, 3.638], [6.854, 10.185, 0.219], [10.035, 1.868, 3.525], [3.873, 5.229, 9.578], [7.854, 4.051, 4.568], [9.166, 9.543, 3.607], [4.024, 3.535, 0.708], [4.369, 6.319, 1.487], [10.284, 8.009, 7.924], [9.007, 3.552, 7.579], [2.908, 2.385, 5.264], [6.117, 9.312, 2.978], [6.468, 5.462, 9.929], [5.315, 4.64, 4.589], [3.793, 10.002, 4.999], [7.807, 6.714, 7.207], [6.437, 4.328, 1.548], [1.704, 7.097, 9.212], [7.802, 7.999, 9.45], [8.965, 1.182, 5.752]]}}, "structure_relaxed_by_dft": {"cubic_cell_side_angstrom": 10.612, "positions_angstrom": {"Al": [[1.225, 2.08, 4.264], [2.671, 6.409, 2.022], [0.753, 5.822, 9.842], [8.584, 7.266, 0.265], [1.159, 8.766, 8.97], [8.669, 9.187, 8.439], [2.606, 9.372, 1.359], [5.409, 7.718, 2.075], [5.074, 10.029, 10.453], [5.199, 9.046, 4.461], [2.887, 3.721, 9.802], [10.427, 3.197, 8.595], [8.849, 1.961, 2.24], [10.481, 10.064, 0.284], [9.776, 0.321, 4.4], [5.023, 5.049, 0.382]], "Hf": [[3.308, 6.426, 8.032], [9.279, 3.26, 5.625], [5.462, 1.827, 8.363], [0.891, 5.541, 4.891], [0.214, 0.126, 7.082], [6.29, 6.886, 8.451], [8.204, 0.977, 9.884], [2.108, 9.443, 4.283], [5.884, 2.224, 1.391], [6.93, 5.371, 5.819], [4.76, 2.495, 4.848], [7.242, 0.155, 6.338], [2.866, 1.855, 1.716], [9.636, 7.448, 6.373], [7.796, 9.724, 1.99], [2.449, 0.87, 9.072], [4.091, 9.381, 7.203], [7.784, 5.433, 2.766], [0.112, 4.44, 1.762], [8.04, 4.153, 10.448], [10.423, 7.865, 2.85], [3.974, 6.083, 5.108], [2.111, 3.387, 6.957]], "N": [[9.585, 8.624, 1.048], [4.426, 0.12, 8.818], [7.31, 0.132, 8.262], [9.601, 5.659, 10.492], [10.015, 5.843, 2.998], [9.895, 10.35, 9.133], [0.856, 0.286, 5.042], [7.269, 7.167, 1.645], [2.404, 5.381, 6.337], [0.858, 1.858, 7.804], [5.941, 1.742, 6.342], [1.259, 4.371, 8.828], [5.239, 5.862, 6.922], [1.972, 9.856, 7.669], [1.811, 8.037, 2.374], [6.702, 2.454, 9.987], [4.625, 7.999, 8.62], [3.572, 2.68, 8.315], [7.242, 1.178, 2.478], [2.313, 0.115, 2.645], [0.476, 7.783, 4.923], [8.842, 3.689, 1.704], [0.621, 3.508, 5.308], [1.665, 9.875, 10.46]], "O": [[9.59, 5.507, 5.794], [6.918, 6.493, 4.274], [1.446, 3.011, 2.66], [3.352, 7.758, 6.207], [8.943, 9.387, 6.604], [9.414, 2.682, 9.909], [4.438, 7.612, 3.749], [4.348, 8.874, 1.003], [1.64, 5.49, 0.834], [4.504, 2.241, 2.928], [9.399, 0.646, 1.102], [4.456, 0.898, 0.693], [5.983, 9.194, 6.034], [1.95, 2.244, 10.543], [2.504, 5.601, 3.608], [6.837, 10.169, 0.219], [9.946, 1.872, 3.595], [3.875, 5.256, 9.549], [7.789, 3.985, 4.492], [9.149, 9.534, 3.594], [4.048, 3.529, 0.656], [4.383, 6.296, 1.499], [10.306, 7.937, 8.159], [9.002, 3.569, 7.535], [2.864, 2.318, 5.262], [6.149, 9.226, 3.024], [6.476, 5.451, 9.851], [5.133, 4.41, 4.779], [3.868, 10.089, 5.028], [7.728, 6.853, 6.977], [6.412, 4.328, 1.489], [1.793, 7.155, 9.259], [7.841, 7.957, 9.384], [8.983, 1.157, 5.804]]}}, "run_times": ["melt and quench on the learned potential PET-MAD-S 1.6 (with VASP's single points, to correct its pressure), 6 runs (97 to 102 atoms): 3,727 to 9,077 s each on 4 vCPUs (AMD EPYC, Intel Xeon).", "r²SCAN+rVV10 relaxation in VASP, 6 runs (97 to 102 atoms): 206 to 553 s each on 16 vCPUs (AMD EPYC, Intel Xeon).", "r²SCAN response to a field in VASP, 4 runs (97 to 102 atoms): 1,085 to 1,887 s each on 16 vCPUs (AMD EPYC).", "r²SCAN+rVV10 force constants in VASP, 4 runs (97 to 102 atoms): 573 to 1,313 s each on 16 vCPUs (AMD EPYC, Intel Xeon).", "r²SCAN+rVV10 elastic constants in VASP, 6 runs (97 to 102 atoms): 691 to 1,344 s each on 16 vCPUs (AMD EPYC, Intel Xeon).", "HSE06 levels in VASP, 4 runs (97 to 102 atoms): 192 to 241 s each on 16 vCPUs (AMD EPYC, Intel Xeon).", "r²SCAN optical spectrum in VASP, 4 runs (97 to 102 atoms): 627 to 739 s each on 16 vCPUs (AMD EPYC)."]}